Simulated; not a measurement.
{"formula": "Y2PdGa", "space_group": "P2_1/m", "property": "orbital make-up of the electronic states", "method": {"name": "r²SCAN, with Löwdin's projections of the states", "program": "our DFT code", "known_error": "In our tests on 61 crystals, our DFT code and VASP agreed within 0.05 eV on a centre and 1 point on a share nine times in ten, but another choice of orbitals often changes a share by 10 to 60% of itself, and typically moves a centre by 0.1 eV, or by 0.3 for an early metal's d and 0.7 for a metal's p."}, "notes": ["Our DFT code projects the states on free atoms' orbitals, made orthogonal by Löwdin's method, and our own script averages over energy, so counts and shares are approximate.", "A shell's centre is the mean energy of the middle 80% of its filled states, over all its element's atoms, and its marks are the means around their 10% and 90% points. Its count includes its share of the bonds, so a formally empty shell has one too.", "Energies are from the Fermi level, and states are counted down to −12 eV, or −17 for Y 4d, Ga 4s and Ga 4p. A shell may have gaps between its marks, so its centre is a mean and needn't be a level. Weight in a distant band can pull a mark far out, and the centre too.", "Densities of states are of both spins, and are converged to about 5%, except beside narrow peaks and in dips. Those at the Fermi level are averaged over about 0.1 eV, so beside a steep edge they take in its tail.", "The rest of the states lies in shells that aren't named, such as most elements' outer s, or in no orbital, as between the atoms. Most metals' empty p shells aren't projected on, so their neighbours' counts and shares take in part of that weight.", "The d shell of Y is wide enough to take in part of the neighbours' states, so its weight in the filled states and at the Fermi level can be too high."], "values": {"filled_shells": {"Y 4d": {"electrons_per_atom": 1.9, "centre_eV": -1.88, "lower_mark_eV": -4.9, "upper_mark_eV": -0.3}, "Pd 4d": {"electrons_per_atom": 9.2, "centre_eV": -3.4, "lower_mark_eV": -3.9, "upper_mark_eV": -2.6}, "Ga 4s": {"electrons_per_atom": 1.2, "centre_eV": -6.22, "lower_mark_eV": -7.2, "upper_mark_eV": -2.4}, "Ga 4p": {"electrons_per_atom": 2.5, "centre_eV": -1.74, "lower_mark_eV": -3.9, "upper_mark_eV": -0.3}}, "states_at_the_fermi_level_per_eV_per_atom": 0.62, "mean_states_per_eV_per_atom_in_ranges_from_the_fermi_level": {"−1.5 to 0 eV": 0.7, "−0.3 to 0 eV": 0.67, "0 to 0.3 eV": 0.52, "0 to 1.5 eV": 0.77}, "shares_at_the_fermi_level_percent": {"Y 4d": 52, "Ga 4p": 30, "Pd 4d": 6, "Ga 4s": 1, "the rest": 11}, "states_at_the_fermi_level_per_eV_per_atom_of_its_element": {"Y 4d": 0.65, "Pd 4d": 0.14, "Ga 4s": 0.023, "Ga 4p": 0.75}}, "structure": {"cell": {"a": 5.924, "b": 4.481, "c": 7.485, "beta": 111.75}, "sites": [["Y", "2e", 0.1803, 0.25, 0.4142], ["Y", "2e", 0.7176, 0.25, 0.927], ["Pd", "2e", 0.1597, 0.25, 0.7946], ["Ga", "2e", 0.6208, 0.25, 0.2979]], "relaxed_in": "r²SCAN", "starting_structure": "a calculated one from the Alexandria database"}, "ground_state": {"method": "r²SCAN", "program": "our DFT code", "energy_above_hull_meV_per_atom": 45, "magnetic_order": "none"}, "notes_on_the_results": {"notes": ["Within 1.5 eV of the Fermi level the density of states, per eV and atom and averaged over about 0.1 eV, is highest (1.11) at +0.75 eV. Within 1.5 eV of the Fermi level it is lowest (0.38) at the lower end of that range."]}, "run_times": {"this_property": ["Our DFT code, r²SCAN single point with density of states (8 atoms, 280 k-points, 1,800-point k-mesh for the density of states): 32 s on 16 vCPUs (AMD EPYC)."]}}